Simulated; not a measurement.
{"formula": "NaCu3F7", "space_group": "C2/c", "property": "band gap", "method": {"name": "HSE06, without phonons or spin–orbit coupling", "program": "dft", "known_error": "In our tests on 44 magnetic insulators of 3d metals, HSE06 missed the measured gap, mostly an edge of absorption, by 0.7 eV on average, and was usually too wide."}, "notes": ["HSE06's band edges were sought on its k-mesh, at points where the ground state's bands lie at or near their edges, and where its own levels pointed to a narrower gap. So a place that symmetry doesn't fix is usually taken from those bands, and is only rough.", "Excitations within a partly filled d shell can absorb light far below this gap.", "Coordinates of k are in the reciprocal axes of the conventional cell.", "The remaining notes are on the crystal's structure and ground state.", "r²SCAN can choose the wrong magnetic order, or give one to a crystal that really has none."], "structure": {"cell": {"a": 12.066, "b": 7.292, "c": 6.894, "beta": 120.65}, "sites": [["Na", "4a", 0, 0, 0], ["Cu", "4b", 0, 0.5, 0], ["Cu", "4c", 0.25, 0.25, 0], ["Cu", "4d", 0.25, 0.25, 0.5], ["F", "4e", 0, 0.3936, 0.25], ["F", "8f", 0.0947, 0.2948, -0.0027], ["F", "8f", 0.1545, 0.0357, 0.3938], ["F", "8f", 0.1724, 0.2971, 0.6822]], "relaxed_in": "r²SCAN", "starting_structure": "a measured one from the Crystallography Open Database"}, "values": {"band_gap_eV": 4.81, "gap_type": "indirect", "valence_top_at": "Γ", "conduction_bottom_at": "near k = (1, 0.33, −0.33)", "least_direct_gap_eV": 4.87, "least_direct_gap_at": "zone-boundary point k = (0, 0, 0.5)", "sizes_of_the_largest_moments_within_atomic_spheres_μB": {"Cu": 0.82}}, "ground_state": {"method": "r²SCAN", "program": "dft", "energy_above_hull_meV_per_atom": 1, "band_gap_eV": 1.44, "magnetic_order": "antiferromagnetic"}, "run_times": {"this_property": ["HSE06 single point with band energies (22 atoms, 3×3×3 k-mesh, bands at 7 k-points, spin-polarised): 83 s on 16 vCPUs (AMD EPYC)."]}}